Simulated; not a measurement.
{"formula": "RaSrCe2O6", "space_group": "P2_1/m", "property": "relaxed structure and formation energy", "method": {"name": "r²SCAN", "program": "dft", "known_error": "On oxides and halides in our tests, it missed measured formation enthalpies by 0.07 eV per atom and volumes by 1% on average."}, "notes": ["A learned potential took the relaxation's first steps, and DFT finished it. No distortion of lower symmetry was looked for, except any that an order of spins or orbitals brings, so the crystal may be unstable against one.", "The values with spin–orbit coupling rest on a further run, with no atom moved. All the others leave it out.", "The hull is built from a list of measured and predicted phases of these elements, in the same method. Most of those were relaxed by a learned potential and then loosely by DFT, which in a few left the potential's cell as it was.", "A label such as Ce1 counts that element's sites, in the structure's order.", "The formation energy is relative to bcc Ra, fcc Sr (ferromagnetic in r²SCAN, unlike the real metal; the moments lower that metal by about 8 meV per Sr atom), fcc Ce and O₂ molecules.", "Nearly all the compounds of Ra from which the hull is built are copies of like elements' compounds, so a missing competing phase is likelier than usual.", "Radium has no stable isotope, so this crystal is radioactive.", "The gap in r²SCAN is typically 20 to 30% too narrow, by our tests.", "With spin–orbit coupling a gap in r²SCAN is usually too narrow, so it needn't be nearer the real one than the gap without."], "structure": {"cell": {"a": 6.189, "b": 8.8, "c": 6.215, "beta": 89.96}, "sites": [["Ra", "2e", 0.0062, 0.25, 0.5225], ["Sr", "2e", 0.4991, 0.25, 0.0293], ["Ce", "2a", 0, 0, 0], ["Ce", "2d", 0.5, 0, 0.5], ["O", "2e", 0.5588, 0.25, 0.4421], ["O", "2e", 0.9102, 0.25, 1.01], ["O", "4f", 0.2104, 0.024, 0.2895], ["O", "4f", 0.2955, 0.0535, 0.7959]], "relaxed_in": "r²SCAN", "before_relaxation": {"source": "a guess, made by putting other elements into another crystal's structure, with its cell estimated from like compounds, by learned potentials and a fit to DFT's volumes", "space_group": "P2_1/m", "cell": {"a": 6.182, "b": 8.798, "c": 6.262, "beta": 90.12}, "sites": [["Ra", "2e", 0.0079, 0.25, 0.5318], ["Sr", "2e", 0.4906, 0.25, 0.0378], ["Ce", "2a", 0, 0, 0], ["Ce", "2d", 0.5, 0, 0.5], ["O", "2e", 0.5803, 0.25, 0.4522], ["O", "2e", 0.8992, 0.25, 0.9869], ["O", "4f", 0.21, 0.0424, 0.2895], ["O", "4f", 0.2945, 0.0547, 0.7945]]}}, "values": {"formation_energy_eV_per_atom": -3.375, "energy_above_hull_meV_per_atom": 34, "cohesive_energy_eV_per_atom": 6.2, "band_gap_eV": 2.45, "gap_is_direct": true, "least_direct_gap_eV": 2.45, "density_g_per_cm3": 6.77, "volume_Å3_per_atom": 16.93, "magnetic_order": "none", "formation_energy_with_spin_orbit_eV_per_atom": -3.379, "band_gap_with_spin_orbit_eV": 2.23, "least_direct_gap_with_spin_orbit_eV": 2.23, "dimensions_of_bonding": 3, "is_polar": false, "nearest_neighbours_Å": {"Ce–O": 2.23, "Sr–O": 2.55, "Ra–O": 2.77}, "neighbours": {"Ra": "9 O at 2.77 to 3.24 Å [1 more O at 3.46 Å]", "Sr": "8 O (4 at 2.55 to 2.59 and 4 at 3.12 to 3.15 Å) [4 more O at 3.60 to 3.67 Å]", "Ce1 and Ce2": "6 O at 2.23 to 2.28 Å [CeO₆ octahedron, angles 87 to 93°]", "O1": "2 Ce at 2.26 Å (154° apart), 1 Sr at 2.59 Å and 1 Ra at 2.81 Å", "O2": "2 Ce at 2.27 Å (151° apart), 1 Sr at 2.55 Å and 2 Ra at 3.09 and 3.24 Å", "O3": "2 Ce at 2.23 Å (159° apart), 2 Ra at 2.77 and 3.00 Å and 1 Sr at 3.12 Å", "O4": "2 Ce at 2.27 and 2.28 Å (148° apart), 2 Sr at 2.59 and 3.15 Å and 1 Ra at 3.01 Å"}, "shortest_distances_of_other_pairs_Å": {"Sr–Ce": 3.66, "Ra–Ce": 3.69}, "lowest_mixture_of_other_formulas": [{"formula": "RaCeO3", "space_group": "Imma", "share_of_atoms": 0.5, "formation_energy_eV_per_atom": -3.37, "structure_is_by_analogy": true}, {"formula": "Sr2CeO4", "space_group": "Pbam", "share_of_atoms": 0.35, "formation_energy_eV_per_atom": -3.335, "structure_is_from": "the Materials Project"}, {"formula": "CeO2", "space_group": "Fm-3m", "share_of_atoms": 0.15, "formation_energy_eV_per_atom": -3.718, "structure_is_from": "the Materials Project"}], "energy_above_that_mixture_meV_per_atom": 34}, "notes_on_the_results": {"notes": ["Through its 9 O, Ra shares faces with 2 Ce, edges with 2 Ra, 3 Sr and 6 Ce, and corners with 2 Ra and 5 Sr. Through its 8 O, Sr shares faces with 2 Ce, edges with 3 Ra, 2 Sr and 4 Ce, and corners with 5 Ra and 2 Ce. Through its 6 O, Ce1 shares faces with 2 Ra, edges with 2 Ra and 4 Sr, and corners with 6 Ce (Ce–O–Ce 148 to 159°). Through its 6 O, Ce2 shares faces with 2 Sr, edges with 4 Ra, and corners with 2 Sr and 6 Ce (Ce–O–Ce 148 to 159°).", "Another structure of this formula, one built by analogy with a form of BaSrCe₂O₆, in space group Cmmm, lies 32 meV per atom above the crystal.", "The relaxed crystal is itself among the listed phases, one built by analogy with a form of BaSrCe₂O₆.", "No moments survive from a start with parallel spins.", "The band gap is direct, at Γ."]}, "run_times": {"relaxation_and_ground_state": ["The learned potential PET-MAD, first guess at the structure, which DFT may not use (20 atoms): 15 s on 4 vCPUs (AMD EPYC).", "r²SCAN single point, 2 runs (20 atoms): 61 s (24 k-points) and 3.0 min (36 k-points, spin-polarised) on 4 vCPUs (Intel Xeon).", "r²SCAN single point (20 atoms, 108 k-points): 40 s on 16 vCPUs (Intel Xeon).", "r²SCAN relaxation (20 atoms, 36 k-points, 8 steps): 87 s on 16 vCPUs (Intel Xeon).", "r²SCAN single point with band energies (20 atoms, 36 k-points, bands at 88 k-points): 39 s on 16 vCPUs (Intel Xeon).", "r²SCAN single point with band energies (20 atoms, 36 k-points, bands at 16 k-points): 85 s on 4 vCPUs (Intel Xeon).", "r²SCAN+SOC single point with band energies, 2 runs (20 atoms, 24 k-points): 2.9 min (bands at 13 k-points) and 22 min (with a search for the band edges over many further k-points) on 16 vCPUs (Intel Xeon).", "Together these used 7.9 vCPU-hours."]}}